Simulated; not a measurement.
{"formula": "CsCe2US8", "space_group": "P-1", "property": "orbital make-up of the electronic states", "method": {"name": "r²SCAN+rVV10, with Löwdin's projections of the states", "program": "our DFT code", "known_error": "In our tests on 61 crystals, our DFT code and VASP agreed within 0.05 eV on a centre and 1 point on a share nine times in ten, but another choice of orbitals often changes a share by 10 to 60% of itself, and typically moves a centre by 0.1 eV, or by 0.3 for an early metal's d and 0.7 for a metal's p."}, "notes": ["Our DFT code projects the states on free atoms' orbitals, made orthogonal by Löwdin's method, and our own script averages over energy, so counts and shares are approximate.", "A shell's centre is the mean energy of the middle 80% of its filled states, over all its element's atoms, and its marks are the means around their 10% and 90% points. Its count includes its share of the bonds, so a formally empty shell has one too.", "Energies are from the valence-band top, and states are counted down to −12 eV, or −17 for Cs 5p, Ce 5d, U 6d and S 3p. A shell may have gaps between its marks, so its centre is a mean and needn't be a level. Weight in a distant band can pull a mark far out, and the centre too.", "In reality the 5f states of U are much changed by spin–orbit coupling and by correlation, which are left out, so their figures are only a rough guide.", "The shares of the highest filled and the lowest empty state are means over any states that are degenerate with them. Those within 0.3 eV can differ, since a flatter band nearby can outweigh that state.", "The rest of the states lies in shells that aren't named, such as most elements' outer s, or in no orbital, as between the atoms. Most metals' empty p shells aren't projected on, so their neighbours' counts and shares take in part of that weight.", "The empty d shell of Cs isn't projected on, so the other atoms' shares take in part of that weight.", "The d shells of Ce and U are wide enough to take in part of the neighbours' states, so their weight in the filled states can be too high.", "These states are calculated without spin–orbit coupling, which would split Ce 4f and Cs 5p, and could mix or swap the make-up of the band edges.", "The remaining notes are on the crystal's structure and ground state.", "r²SCAN leaves the 4f electron of trivalent Ce at the Fermi level, which can make an insulator a metal. A partly filled 4f shell has several states in r²SCAN, and a calculation can end in one that is up to 0.1 eV per atom above the lowest.", "A partly filled 5f shell has several states in r²SCAN, and a calculation can end in one that is up to 0.1 eV per atom above the lowest, with another gap and another ranking of the magnetic orders.", "The ground state's moments on uranium are the spins alone, without the orbital moments that spin–orbit coupling brings. The real moments on uranium, and their order, may be quite different, or they may vanish.", "r²SCAN puts the filled 5f levels of uranium too high and the empty ones too low, so the real gap may be much wider than r²SCAN's.", "The ground state's two gaps alone don't show whether spin–orbit coupling has inverted the bands.", "With spin–orbit coupling a gap in r²SCAN+rVV10 is usually too narrow, unless the bands are inverted, so it needn't be nearer the real one than the gap without.", "r²SCAN+rVV10 can choose the wrong magnetic order, or give one to a crystal that really has none."], "caution": "The crystal's structure or ground state is in some doubt; see the notes after the results.", "values": {"filled_shells": {"Cs 5p": {"electrons_per_atom": 6.0, "centre_eV": -7.57, "lower_mark_eV": -7.6, "upper_mark_eV": -7.3}, "Ce 5d": {"electrons_per_atom": 2.1, "centre_eV": null, "lower_mark_eV": null, "upper_mark_eV": -1.4}, "Ce 4f": {"electrons_per_atom": 1.0, "centre_eV": -1.27, "lower_mark_eV": -2.6, "upper_mark_eV": -0.3}, "U 6d": {"electrons_per_atom": 2.7, "centre_eV": null, "lower_mark_eV": null, "upper_mark_eV": -1.9}, "U 5f": {"electrons_per_atom": 2.8, "centre_eV": -0.93, "lower_mark_eV": -2.3, "upper_mark_eV": 0.0}, "S 3p": {"electrons_per_atom": 4.4, "centre_eV": -2.2, "lower_mark_eV": -3.9, "upper_mark_eV": -0.8}}, "shares_within_0.3_eV_of_the_valence_band_top_percent": {"S 3p": 55, "U 5f": 33, "Ce 4f": 8, "Ce 5d": 1, "the rest": 2}, "shares_within_0.3_eV_of_the_conduction_band_bottom_percent": {"Ce 4f": 92, "S 3p": 3, "U 5f": 3, "Ce 5d": 1, "the rest": 1}, "shares_of_the_highest_filled_state_percent": {"U 5f": 96, "S 3p": 2, "Ce 4f": 1}, "shares_of_the_lowest_empty_state_percent": {"Ce 4f": 93, "U 5f": 5, "S 3p": 1, "the rest": 1}}, "structure": {"cell": {"a": 6.373, "b": 6.917, "c": 8.44, "alpha": 87.77, "beta": 69.87, "gamma": 78.2}, "sites": [["Cs", "1a", 0, 0, 0], ["Ce", "2i", 0.3347, 0.4368, 0.3304], ["U", "1b", 0, 0, 0.5], ["S", "2i", 0.0721, 0.2988, 0.6368], ["S", "2i", 0.303, 0.7206, 0.5724], ["S", "2i", 0.3278, 0.0718, 0.2422], ["S", "2i", 0.3467, 0.5097, 0.9806]], "relaxed_in": "r²SCAN+rVV10", "starting_structure": "a calculated one from the Alexandria database"}, "ground_state": {"method": "r²SCAN+rVV10", "program": "our DFT code", "energy_above_hull_meV_per_atom": 121, "magnetic_order": "antiferromagnetic", "kind_of_order_is_decided_in_this_method": false}, "notes_on_the_results": {"notes": ["Part of Ce 5d lies far down, among the s bands, which pull its lower mark down to −11.6 eV, and can pull its centre too, which comes out at −3.79 eV, so neither is given as a value.", "Part of U 6d lies far down, among the s bands, which pull its lower mark down to −11.9 eV, and can pull its centre too, which comes out at −4.47 eV, so neither is given as a value.", "The highest energy at which Cs 5p holds most of the states is −7.45 eV, and the next band begins 2.80 eV above that.", "The remaining notes are on the crystal's structure and ground state.", "The magnetic order is undecided, since the lowest states are too close to rank with confidence.", "Its Ce comes out tetravalent, with no moment, which is doubtful in a compound without N, O, F or Cl: in our tests Ce was trivalent in all 30 such compounds that had a gap and a measured structure, though most of their formulas ask for that. So the real crystal, if it exists, may have moments on Ce, and then a narrower gap or none, whatever the method's usual error."]}, "run_times": {"this_property": ["Our DFT code, r²SCAN+rVV10 single point with density of states (24 atoms, 45 k-points, 324-point k-mesh for the density of states, spin-polarised): 15 min on 16 vCPUs (Intel Xeon)."]}}